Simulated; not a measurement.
{"material": "amorphous Sb₃₃As₁₉Te₄₈", "family": "selector and phase-change alloys", "design": {"base": "Te", "second": "Sb", "second_percent": 33, "third": "As", "third_percent": 19, "fourth": null, "fourth_percent": 0}, "nominal_atomic_percent": {"As": 19.0, "Sb": 33.0, "Te": 48.0}, "method": "One cell of this glass, which learned potentials quenched from the melt and DFT then relaxed. One cell's values scatter about the glass's. The melts were cooled under a load, which was chosen to bring six trial glasses near their measured densities. So fast a quench leaves more disorder than a real glass has, and the composition may really crystallise or unmix. The cells were relaxed in r²SCAN+rVV10 at one k-point, without spin, first by VASP and then more tightly by our DFT code, which moved this cell's atoms by up to 0.47 Å. The density, the neighbours, the spectrum and HSE06's levels are our DFT code's, of the cells as it left them. The moduli, the formation energy and any dielectric constant are VASP's, of the cells as VASP had left them. A cell counts as relaxed if no force is over 0.15 eV/Å. A learned potential proposes how the ions follow a strain or a field, and directions in which it slides are pinned. That can leave one cell's modulus a fifth too high. The moduli are Voigt's averages, an upper bound. Neighbours are counted within 0.4 Å of the sum of their covalent radii but not across four-membered rings, and their means are over the atoms. The mean bond length averages each kind of bond's median. The formation energy is from the elements' crystals and molecules, whose runs had their own cutoff and k-meshes, with no correction. The electrons' responses are plain r²SCAN's. The spectrum is our DFT code's, of independent electrons on a 2×2×2 mesh, with the empty bands raised by HSE06's shift. Tauc's line is fitted where α is 100,000 to 400,000 per cm. The index is at 1550 nm, from that spectrum alone. The index leaves out the defects' absorption, below the Tauc gap or under 0.25 eV in r²SCAN. From that cut up to the foot of the range of Tauc's fit, or to 0.2 eV above the cut if that is higher, ε₂ is capped by a curve of Tauc's form, (1 − cut/E)², which is scaled to meet the spectrum there, so that ε₂ falls to zero with no step. That shape is a choice. The cut, and the share of ε₂ that the cap keeps, are the whole glass's. A nearly gapless cell's index can be a fifth from the others'. In plain r²SCAN this cell's gap is 0.48 eV at Γ, but 0.36 eV on the spectrum's mesh, so a gap at Γ overstates its band gap.", "check_against_measurements": {"summary": "Against measurements on chalcogenide films and glasses, this method's mean error, and its root-mean-square error in a change, were: density 3% low and 4% (32 cases, and 1 with no value); Young's modulus 14% low and 20% (32 cases); index 7% high and 11% (18 cases); dielectric constant κ 4% high and 24% (8 cases, and 2 with no value); Tauc gap 22% low and 29% (27 cases). Over amorphous materials of all sorts, they were 1% high and 2% for 50 bond lengths, and 1% high and 13% for 53 coordination numbers. Between like materials the Tauc gap did no better than predicting no change. There were too few cases to judge dielectric constant κ. No formation energy or thermal conductivity was compared. The check didn't have the cap on the spectrum, or our DFT code's relaxation, spectra and levels, so the errors with those are untested.", "properties": {"density": {"bar": "met", "least_change_taken_as_resolved": "10%"}, "Young's modulus": {"bar": "missed, with an error in a change of 20%, against a bar of 13% and 44% for predicting no change", "least_change_taken_as_resolved": "22%"}, "refractive index": {"bar": "missed, with an error in a change of 11%, against a bar of 3.5% and 22% for predicting no change", "least_change_taken_as_resolved": "13%"}, "mean bond length": {"bar": "missed, with an error in a change of 2.7% among films, against a bar of 2% and 22% for predicting no change", "least_change_taken_as_resolved": "4%"}, "mean coordination number": {"bar": "missed, with an error in a change of 13% (15% among films), against a bar of 10% and 69% for predicting no change", "least_change_taken_as_resolved": "17%"}}, "failed": {"Tauc gap, between like materials": "an error in a change of 29%, against a bar of 9% and 24% for predicting no change"}}, "atoms_in_the_cell": {"As": 19, "Sb": 33, "Te": 48}, "density_g_per_cm3": 5.766, "youngs_modulus_gpa": null, "mean_coordination": 2.7, "mean_bond_length_angstrom": 2.802, "formation_energy_ev_per_atom": 0.045, "refractive_index": 5.051, "tauc_gap_ev": 0.599, "bulk_modulus_gpa": null, "shear_modulus_gpa": null, "hse06_gap_between_levels_at_gamma_ev": 0.702, "failures": ["It gave no response to a field. As VASP had left it, its gap in r²SCAN is under 0.25 eV, which is too narrow for a finite field."], "structure_from_the_learned_potential": {"cubic_cell_side_angstrom": 14.741, "positions_angstrom": {"As": [[1.947, 8.893, 4.278], [1.0, 13.305, 11.076], [10.631, 14.361, 2.074], [13.459, 12.535, 13.754], [5.405, 0.916, 12.505], [4.491, 3.617, 4.024], [4.152, 6.777, 2.834], [6.745, 4.164, 3.221], [14.327, 11.389, 11.696], [7.539, 1.044, 2.354], [12.26, 4.39, 10.487], [9.107, 0.029, 4.004], [5.243, 6.414, 0.663], [3.604, 9.189, 2.48], [1.413, 13.087, 8.659], [13.867, 12.768, 7.919], [9.327, 1.171, 0.657], [10.02, 5.313, 10.979], [12.492, 10.42, 14.65]], "Sb": [[10.469, 7.388, 6.417], [2.192, 13.148, 2.497], [9.266, 8.354, 10.056], [11.619, 12.127, 4.988], [2.8, 10.823, 8.157], [8.828, 4.154, 8.885], [6.568, 13.414, 1.385], [9.946, 11.175, 14.003], [13.673, 0.4, 11.132], [5.606, 8.709, 9.792], [2.768, 6.835, 8.995], [9.29, 3.266, 12.555], [6.913, 11.641, 6.802], [11.222, 1.201, 7.605], [6.216, 1.318, 9.883], [13.554, 10.44, 6.486], [4.826, 4.076, 6.677], [4.947, 0.996, 4.157], [5.282, 12.035, 12.162], [14.573, 5.853, 6.784], [0.026, 8.312, 2.384], [3.73, 4.256, 0.184], [1.413, 3.075, 3.441], [6.007, 9.831, 3.466], [10.408, 7.152, 13.667], [4.027, 7.955, 13.53], [2.989, 13.738, 13.167], [10.769, 8.228, 2.779], [8.039, 3.63, 5.561], [10.751, 3.426, 1.368], [2.46, 2.543, 7.418], [0.151, 5.751, 13.671], [14.066, 13.894, 2.14]], "Te": [[7.953, 6.864, 7.836], [11.976, 4.841, 7.791], [13.544, 14.362, 4.868], [12.507, 6.508, 0.681], [1.128, 4.461, 9.179], [0.653, 8.63, 8.566], [5.585, 12.554, 4.104], [6.115, 2.846, 14.102], [11.931, 2.895, 13.438], [6.297, 4.102, 10.157], [7.648, 10.756, 9.708], [1.027, 1.286, 14.376], [9.464, 9.668, 4.941], [2.313, 0.336, 4.977], [10.385, 13.241, 7.409], [3.963, 0.255, 1.176], [6.711, 1.257, 6.536], [1.363, 5.685, 2.023], [11.429, 9.439, 12.07], [13.221, 7.756, 4.865], [10.326, 2.29, 4.496], [13.284, 11.041, 2.453], [10.097, 5.652, 3.75], [1.287, 11.271, 5.137], [14.068, 3.436, 5.303], [11.095, 13.646, 13.082], [2.964, 5.283, 12.406], [5.431, 9.304, 6.191], [11.582, 9.009, 8.515], [14.014, 2.298, 1.682], [3.099, 6.354, 6.237], [9.266, 12.131, 1.988], [8.646, 4.895, 0.15], [8.738, 8.583, 0.767], [3.312, 10.01, 10.973], [5.552, 10.506, 14.483], [1.057, 8.426, 14.124], [9.784, 1.32, 10.011], [6.657, 7.374, 11.991], [3.395, 1.24, 9.716], [13.633, 6.534, 11.173], [7.365, 14.044, 13.127], [1.699, 11.694, 14.645], [13.987, 1.347, 8.513], [12.446, 12.298, 10.06], [0.683, 2.563, 11.987], [6.65, 6.657, 4.101], [4.947, 13.035, 8.186]]}}, "structure_relaxed_by_dft": {"cubic_cell_side_angstrom": 14.935, "positions_angstrom": {"As": [[1.89, 9.023, 4.231], [1.124, 13.514, 11.354], [10.758, 14.534, 1.998], [13.644, 12.826, 13.879], [5.872, 0.995, 12.768], [4.272, 3.804, 4.453], [4.253, 7.164, 2.832], [6.432, 4.295, 3.267], [14.629, 11.576, 11.911], [7.637, 0.944, 2.373], [12.609, 4.385, 10.458], [9.276, 14.912, 3.968], [5.254, 6.664, 0.653], [3.643, 9.552, 2.559], [1.632, 13.386, 8.969], [14.272, 13.065, 8.146], [9.298, 0.975, 0.528], [10.334, 5.239, 10.933], [12.755, 10.639, 14.717]], "Sb": [[10.484, 7.455, 6.44], [2.237, 13.434, 2.763], [9.413, 8.501, 10.247], [11.761, 12.229, 4.988], [2.919, 11.101, 8.335], [8.998, 4.418, 8.767], [6.666, 13.475, 1.601], [10.15, 11.324, 14.146], [13.937, 0.312, 11.28], [5.608, 8.806, 9.965], [2.802, 7.024, 9.273], [9.558, 3.052, 12.219], [7.099, 11.76, 7.134], [11.388, 1.132, 7.573], [6.459, 1.296, 10.06], [13.741, 10.512, 6.487], [4.885, 4.289, 7.031], [4.885, 1.228, 4.384], [5.245, 12.247, 12.396], [14.925, 5.979, 6.921], [14.856, 8.468, 2.356], [3.601, 4.571, 0.383], [1.472, 3.068, 3.265], [5.972, 10.196, 3.752], [10.473, 7.262, 13.771], [4.091, 8.135, 13.664], [3.048, 14.032, 13.548], [10.764, 8.298, 2.753], [8.061, 3.816, 5.39], [10.609, 3.296, 1.057], [2.669, 2.597, 7.851], [0.03, 5.842, 13.801], [14.389, 14.134, 2.099]], "Te": [[7.971, 6.969, 7.916], [12.325, 4.83, 7.819], [13.528, 14.505, 4.774], [12.509, 6.592, 0.6], [1.182, 4.557, 9.324], [0.704, 8.812, 8.721], [5.822, 12.884, 4.44], [6.272, 2.829, 14.573], [12.059, 2.845, 13.526], [6.641, 4.092, 10.302], [7.726, 10.844, 10.025], [1.077, 1.342, 14.449], [9.417, 9.666, 4.928], [2.335, 0.315, 5.17], [10.624, 13.345, 7.401], [4.022, 0.189, 1.263], [6.69, 1.449, 6.616], [1.312, 5.581, 1.905], [11.543, 9.439, 12.161], [13.329, 8.047, 5.095], [10.316, 2.335, 4.501], [13.496, 11.018, 2.341], [10.242, 5.696, 3.684], [1.25, 11.363, 5.195], [14.552, 3.613, 5.319], [11.201, 13.738, 13.154], [2.855, 5.201, 12.711], [5.521, 9.484, 6.451], [11.509, 9.17, 8.495], [14.081, 2.137, 1.744], [3.207, 6.596, 6.53], [9.45, 12.246, 1.991], [8.481, 4.684, 14.618], [8.792, 8.605, 0.73], [3.342, 10.191, 11.094], [5.551, 10.552, 14.582], [1.03, 8.485, 14.445], [9.972, 1.015, 9.984], [6.565, 7.371, 12.107], [3.638, 1.537, 10.295], [13.858, 6.583, 11.199], [7.441, 13.974, 13.46], [1.699, 11.96, 14.883], [14.229, 0.861, 8.491], [12.777, 12.309, 10.151], [0.61, 2.554, 12.038], [6.723, 6.815, 3.917], [5.094, 13.232, 8.41]]}}, "structure_as_vasp_had_left_it": {"cubic_cell_side_angstrom": 14.905, "positions_angstrom": {"As": [[1.974, 8.991, 4.235], [1.18, 13.472, 11.271], [10.752, 14.57, 2.098], [13.663, 12.8, 13.897], [5.538, 0.906, 12.631], [4.237, 3.805, 4.368], [4.215, 7.066, 2.836], [6.465, 4.33, 3.301], [14.636, 11.561, 11.897], [7.634, 1.063, 2.28], [12.464, 4.378, 10.575], [9.15, 0.068, 3.986], [5.359, 6.519, 0.716], [3.674, 9.471, 2.479], [1.624, 13.268, 8.875], [14.194, 13.042, 8.143], [9.444, 1.122, 0.565], [10.214, 5.323, 10.96], [12.669, 10.62, 14.663]], "Sb": [[10.497, 7.376, 6.456], [2.197, 13.274, 2.674], [9.389, 8.434, 10.223], [11.689, 12.165, 5.009], [2.838, 10.92, 8.293], [8.989, 4.225, 8.839], [6.74, 13.515, 1.513], [10.139, 11.4, 14.016], [13.989, 0.336, 11.251], [5.6, 8.777, 9.922], [2.714, 6.936, 9.329], [9.387, 3.298, 12.504], [7.079, 11.691, 7.037], [11.367, 1.08, 7.468], [6.352, 1.267, 9.957], [13.688, 10.465, 6.508], [4.789, 4.299, 6.968], [4.846, 1.238, 4.298], [5.305, 12.163, 12.403], [14.801, 5.962, 6.922], [0.011, 8.439, 2.358], [3.719, 4.435, 0.25], [1.396, 3.12, 3.239], [6.044, 10.146, 3.597], [10.582, 7.146, 13.787], [4.196, 8.06, 13.699], [3.1, 13.884, 13.51], [10.792, 8.3, 2.759], [7.977, 3.811, 5.506], [10.901, 3.406, 1.191], [2.543, 2.588, 7.704], [0.092, 5.83, 13.829], [14.219, 13.916, 2.156]], "Te": [[8.028, 6.978, 7.971], [12.195, 4.811, 7.854], [13.572, 14.431, 4.839], [12.625, 6.505, 0.717], [1.063, 4.497, 9.303], [0.613, 8.749, 8.781], [5.804, 12.836, 4.292], [6.105, 2.782, 14.321], [12.054, 2.943, 13.435], [6.533, 4.055, 10.266], [7.722, 10.807, 9.901], [1.123, 1.332, 14.514], [9.463, 9.673, 4.942], [2.261, 0.344, 5.034], [10.512, 13.291, 7.418], [3.973, 0.079, 1.217], [6.619, 1.419, 6.588], [1.35, 5.678, 1.89], [11.591, 9.596, 12.134], [13.346, 8.013, 5.048], [10.26, 2.384, 4.568], [13.385, 11.036, 2.427], [10.174, 5.689, 3.644], [1.301, 11.313, 5.259], [14.391, 3.625, 5.264], [11.282, 13.922, 13.269], [2.948, 5.288, 12.612], [5.454, 9.456, 6.288], [11.549, 9.099, 8.485], [14.048, 2.099, 1.64], [3.099, 6.604, 6.553], [9.439, 12.3, 1.982], [8.782, 4.906, 14.839], [8.924, 8.709, 0.647], [3.343, 10.074, 11.136], [5.701, 10.533, 14.624], [1.071, 8.506, 14.371], [9.915, 1.339, 9.842], [6.641, 7.351, 12.063], [3.529, 1.454, 10.095], [13.737, 6.574, 11.271], [7.387, 14.065, 13.329], [1.67, 11.812, 14.843], [14.236, 0.894, 8.473], [12.747, 12.225, 10.159], [0.682, 2.576, 12.095], [6.566, 6.792, 4.202], [5.041, 13.126, 8.297]]}}, "notes_on_the_results": {"why_null": "Values of youngs_modulus_gpa, bulk_modulus_gpa and shear_modulus_gpa that aren't known to be sound are left out."}, "run_times": ["melt and quench on a learned NEP in LAMMPS, and an anneal on PET-MAD-S 1.6, 6 runs (100 atoms): 931 to 1,279 s each on 4 vCPUs (AMD EPYC).", "r²SCAN+rVV10 relaxation in our DFT code, 6 runs (100 atoms): 86 to 245 s each on 8 vCPUs (AMD EPYC).", "r²SCAN optical spectrum and HSE06 levels in our DFT code, 6 runs (100 atoms): 139 to 229 s each on 16 vCPUs (AMD EPYC, Intel Xeon)."]}